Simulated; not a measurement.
{"material": "amorphous SiO₂/largely crystalline HfO₂ with an oxide layer of 50% Cs and 50% Hg", "family": "dipole layers between amorphous silica and largely crystalline hafnia", "design": {"dopant": "Hg", "codopant": "Cs", "share": 50}, "added_cations_1e14_per_cm2": {"Cs": 3.63, "Hg": 3.63}, "method": "Learned potentials made this structure. NEP89 quenched the two films, and PET-MAD relaxed them, and then, with every mass set to 25 u, melted the middle of the stack at 5000 K, held it at 3200 K for 4.5 ps, cooled it to 1400 K in 9 ps and then to 100 K, and relaxed it. r²SCAN at 500 eV (PAW, Γ point, dipole correction) then relaxed it for up to 12 steps, towards 0.12 eV/Å. Atoms tagged 0 stayed where the potentials put them, and those tagged 2 moved as one body. The undoped stacks' and crystalline oxides' values were calculated beforehand in the DFT code, with the same PAW files. A threshold shift is the vacuum step of a blank, which is the same stack with a layer of HfO₂, less this stack's.", "check_against_measurements": "This method missed its check: for six elements, differences between mean shifts were 0.32 V off, where 0.25 was allowed and predicting no change gives 0.44. That supports a large change's direction, and not its size. The other quantities are unchecked. No measured shift was compared for Cs. No measured shift was compared for Hg.", "limits": "There is no silicon channel, gate metal or fixed charge, and the layer was put at the interface by hand. The potentials have no explicit long-range electrostatics. PET-MAD's energies favour large dipoles more than r²SCAN's do, so it probably exaggerates differences between layers. The slab's free faces can set its gap. The melt's height is fixed by an assumed volume for each oxide, which the added thickness mostly repeats.", "note": "This is one small glass. Its step scatters from glass to glass by 0.6 to 1.2 V, depending on the layer, so only the mean of many is a prediction. A state's shares are as the DFT code divides it among the atoms, and another division would give other shares.", "zero_of_the_shifts": "The blank only adds HfO₂ to HfO₂, which should shift nothing, yet its vacuum step lies 0.26 ± 0.05 V from that of the stack with no layer, for an unknown cause. So the zero of these shifts is unsure by about that much, and those from the blank were mostly more negative than the measured ones.", "threshold_shift_of_all_cells_V": {"mean": -1.656, "standard_error": 0.107, "cells": 99, "mean_from_the_stack_with_no_layer": -1.392}, "r2SCAN": {"vacuum_step_hafnia_less_silica_eV": -1.151, "slab_gap_eV": 2.469, "highest_filled_state_shares": {"O": 0.9, "Si": 0.0, "Hf": 0.05, "Cs": 0.04, "Hg": 0.01}, "lowest_empty_state_shares": {"O": 0.51, "Si": 0.01, "Hf": 0.04, "Cs": 0.03, "Hg": 0.42}, "threshold_shift_V": -0.218, "largest_force_left_eV_per_angstrom": 0.103, "dopants": {"Cs": {"effective_coordination_number": 6.05, "oxygen_bond_angstrom": 3.117, "share_of_its_oxygens_on_Si": 0.57, "share_of_its_oxygens_on_Hf": 0.48}, "Hg": {"effective_coordination_number": 2.12, "oxygen_bond_angstrom": 2.039, "share_of_its_oxygens_on_Si": 0.43, "share_of_its_oxygens_on_Hf": 0.57}}, "Si_O_Si_bridges": 46, "oxygens_on_one_Si": 5, "O_O_bonds": 0}, "structure_from_the_learned_potentials": {"cell_angstrom": [10.5, 10.5, 30.0], "elements": "O O Si O O O O Si Si O O Si O O O Si O O Si Si Si O O Si O O O Si O O Si Si O O O O O Si Si O O O Si Si O O Si O O Si O O O O O O O O O Si O Si Si O O O O Si Si O O Si Hf O O O Hf Hf O O O Hf O Hf O Hf Hf O O Hf Hf O O O O Hf O O O O Hf Hf O Hf Hf O O O O O O O O O Hf Hf Hf Hf O O O O O Hf O O Hf O O O O Hf O O O Hf Hf O O O Hf O O O Cs Hg O Hg Hg Cs O Cs O Cs Hg O O O", "tags": "10001011101011000110110111110011001110110101000100010101111001010000100011221212111121222222212221121212211211221112122212211111111212221122122111111111111111", "positions_angstrom": [[9.704, 2.472, 10.969], [0.514, 7.755, 8.161], [7.578, 5.099, 6.199], [5.448, 2.96, 7.554], [10.416, 10.486, 11.148], [6.96, 9.418, 5.982], [0.774, 8.22, 11.805], [8.08, 2.898, 11.428], [2.541, 0.609, 9.504], [1.35, 4.02, 5.615], [4.295, 1.929, 12.206], [0.034, 3.964, 6.599], [1.244, 1.56, 9.56], [4.322, 9.681, 12.882], [3.249, 5.728, 5.845], [6.077, 6.374, 8.453], [7.47, 6.648, 5.626], [9.517, 6.242, 9.447], [10.251, 1.223, 10.154], [3.808, 7.034, 6.609], [4.805, 3.424, 11.63], [6.639, 6.202, 9.953], [5.039, 7.69, 5.78], [7.736, 8.464, 11.632], [1.453, 5.86, 12.561], [7.696, 9.405, 10.304], [7.468, 1.599, 10.565], [4.309, 5.44, 14.097], [6.71, 7.757, 7.886], [0.316, 5.029, 7.791], [6.86, 0.259, 9.923], [4.277, 0.362, 11.722], [4.504, 6.445, 7.983], [2.979, 3.756, 7.686], [8.388, 6.982, 11.58], [2.839, 0.167, 11.032], [8.375, 4.423, 10.884], [4.164, 3.02, 8.51], [8.241, 5.906, 10.37], [8.784, 9.166, 12.671], [4.05, 3.232, 5.362], [1.674, 6.314, 9.98], [5.555, 2.891, 5.947], [10.436, 9.517, 12.443], [9.461, 0.794, 8.793], [3.743, 1.508, 8.919], [9.966, 0.881, 7.264], [5.42, 0.048, 10.652], [0.534, 10.145, 6.951], [2.902, 4.169, 6.095], [2.411, 9.718, 8.69], [4.118, 4.516, 12.706], [6.595, 4.036, 5.435], [6.382, 3.452, 11.79], [0.008, 2.388, 6.987], [6.188, 8.236, 12.056], [4.727, 6.965, 13.671], [3.398, 7.571, 11.557], [0.46, 10.074, 13.818], [0.559, 6.25, 8.802], [9.084, 4.483, 6.034], [4.642, 8.081, 12.5], [1.488, 8.949, 7.605], [4.383, 3.673, 10.043], [8.576, 0.774, 6.454], [6.12, 1.372, 5.772], [6.996, 5.216, 7.735], [7.029, 0.372, 6.708], [1.832, 7.023, 11.473], [2.605, 8.134, 6.719], [6.599, 0.377, 8.332], [6.583, 7.89, 6.262], [4.564, 3.672, 16.859], [2.694, 8.952, 20.973], [6.474, 5.489, 24.63], [1.555, 0.241, 22.824], [4.155, 3.747, 20.514], [2.666, 8.988, 23.105], [0.655, 3.438, 19.672], [9.331, 3.739, 22.625], [5.963, 3.396, 19.822], [2.871, 6.972, 16.884], [3.165, 10.431, 18.739], [9.435, 3.864, 20.477], [4.031, 1.991, 24.594], [1.651, 9.244, 19.215], [0.079, 0.237, 24.211], [4.085, 0.241, 22.63], [9.28, 1.99, 24.585], [2.668, 1.99, 23.114], [7.916, 5.488, 23.102], [9.278, 5.493, 24.581], [6.475, 8.984, 24.63], [3.343, 1.97, 20.951], [1.222, 1.989, 24.638], [5.33, 0.235, 24.214], [4.082, 3.738, 22.63], [10.214, 8.563, 19.47], [8.425, 2.712, 13.089], [6.801, 3.736, 22.823], [4.068, 7.25, 20.563], [5.329, 7.236, 24.208], [9.006, 6.865, 15.11], [5.329, 3.737, 24.215], [7.917, 1.988, 23.107], [5.309, 5.717, 20.477], [2.793, 5.362, 20.978], [1.552, 3.739, 22.824], [5.527, 5.401, 17.652], [4.459, 8.15, 16.751], [9.329, 7.237, 22.618], [6.802, 0.237, 22.82], [3.353, 3.976, 18.653], [7.717, 7.066, 18.85], [7.105, 1.977, 18.799], [0.077, 3.738, 24.213], [1.605, 5.142, 19.235], [2.666, 5.49, 23.108], [1.221, 5.491, 24.632], [9.333, 0.242, 22.623], [5.194, 8.742, 20.163], [4.08, 7.236, 22.624], [6.474, 1.985, 24.634], [4.25, 0.103, 20.385], [8.29, 3.826, 18.791], [1.372, 5.645, 17.358], [9.306, 0.107, 20.283], [5.924, 0.785, 19.757], [6.064, 2.374, 17.135], [2.786, 7.134, 18.968], [8.553, 0.606, 18.506], [0.077, 7.238, 24.205], [8.176, 9.043, 21.024], [1.548, 7.239, 22.813], [4.032, 8.986, 24.58], [7.916, 8.987, 23.1], [6.751, 5.208, 19.16], [8.051, 5.434, 20.969], [6.8, 7.238, 22.812], [1.223, 8.985, 24.63], [9.021, 7.296, 20.408], [9.281, 8.989, 24.575], [4.03, 5.491, 24.585], [1.541, 8.57, 17.102], [0.789, 2.064, 17.272], [10.363, 6.353, 13.705], [3.235, 2.766, 15.91], [6.132, 7.969, 17.83], [10.346, 7.748, 16.308], [8.2, 0.138, 15.129], [5.442, 4.615, 14.996], [3.297, 0.025, 15.493], [8.476, 2.0, 20.83], [1.298, 2.799, 13.148], [7.029, 3.703, 14.135], [0.686, 0.369, 19.85], [3.205, 5.702, 15.268], [10.442, 5.831, 20.168]]}, "structure_after_r2SCAN": {"cell_angstrom": [10.5, 10.5, 30.0], "elements": "O O Si O O O O Si Si O O Si O O O Si O O Si Si Si O O Si O O O Si O O Si Si O O O O O Si Si O O O Si Si O O Si O O Si O O O O O O O O O Si O Si Si O O O O Si Si O O Si Hf O O O Hf Hf O O O Hf O Hf O Hf Hf O O Hf Hf O O O O Hf O O O O Hf Hf O Hf Hf O O O O O O O O O Hf Hf Hf Hf O O O O O Hf O O Hf O O O O Hf O O O Hf Hf O O O Hf O O O Cs Hg O Hg Hg Cs O Cs O Cs Hg O O O", "tags": "10001011101011000110110111110011001110110101000100010101111001010000100011221212111121222222212221121212211211221112122212211111111212221122122111111111111111", "positions_angstrom": [[9.717, 2.342, 11.026], [0.514, 7.755, 8.161], [7.578, 5.099, 6.199], [5.448, 2.96, 7.554], [10.476, 10.335, 11.036], [6.96, 9.418, 5.982], [0.897, 8.123, 11.797], [8.107, 2.84, 11.399], [2.554, 0.601, 9.507], [1.35, 4.02, 5.615], [4.452, 1.824, 12.126], [0.034, 3.964, 6.599], [1.257, 1.552, 9.568], [4.374, 9.577, 12.825], [3.249, 5.728, 5.845], [6.077, 6.374, 8.453], [7.47, 6.648, 5.626], [9.531, 6.254, 9.45], [10.281, 1.149, 10.151], [3.808, 7.034, 6.609], [4.885, 3.341, 11.57], [6.64, 6.189, 9.948], [5.039, 7.69, 5.78], [7.817, 8.328, 11.606], [1.587, 5.726, 12.421], [7.734, 9.285, 10.281], [7.464, 1.457, 10.66], [4.27, 5.309, 13.979], [6.71, 7.757, 7.886], [0.316, 5.029, 7.791], [6.89, 0.149, 9.916], [4.331, 0.259, 11.668], [4.504, 6.445, 7.983], [2.979, 3.756, 7.686], [8.394, 6.806, 11.59], [2.863, 0.147, 11.029], [8.387, 4.268, 10.61], [4.164, 3.02, 8.51], [8.242, 5.811, 10.309], [8.906, 9.011, 12.609], [4.05, 3.232, 5.362], [1.744, 6.293, 9.895], [5.555, 2.891, 5.947], [10.535, 9.42, 12.375], [9.461, 0.794, 8.793], [3.743, 1.508, 8.919], [9.966, 0.881, 7.264], [5.424, -0.127, 10.571], [0.534, 10.145, 6.951], [2.902, 4.169, 6.095], [2.411, 9.718, 8.69], [4.157, 4.417, 12.588], [6.595, 4.036, 5.435], [6.456, 3.432, 11.752], [0.008, 2.388, 6.987], [6.288, 8.161, 12.116], [4.743, 6.843, 13.622], [3.513, 7.478, 11.468], [0.532, 10.062, 13.721], [0.559, 6.25, 8.802], [9.084, 4.483, 6.034], [4.721, 7.977, 12.463], [1.488, 8.949, 7.605], [4.445, 3.654, 10.012], [8.576, 0.774, 6.454], [6.12, 1.372, 5.772], [6.996, 5.216, 7.735], [7.029, 0.372, 6.708], [1.944, 6.944, 11.401], [2.605, 8.134, 6.719], [6.599, 0.377, 8.332], [6.583, 7.89, 6.262], [4.405, 3.273, 16.63], [2.444, 8.381, 20.69], [6.222, 4.912, 24.328], [1.303, -0.336, 22.522], [3.877, 3.178, 20.222], [2.414, 8.411, 22.804], [0.369, 2.883, 19.269], [9.08, 3.162, 22.323], [5.669, 2.837, 19.482], [2.618, 6.59, 16.65], [2.882, 9.895, 18.477], [9.196, 3.307, 20.158], [3.78, 1.414, 24.292], [1.375, 8.71, 18.97], [-0.172, -0.34, 23.909], [3.833, -0.336, 22.328], [9.028, 1.413, 24.283], [2.417, 1.414, 22.812], [7.664, 4.911, 22.8], [9.027, 4.916, 24.279], [6.224, 8.407, 24.328], [3.092, 1.395, 20.654], [0.971, 1.412, 24.336], [5.079, -0.342, 23.913], [3.83, 3.161, 22.328], [9.947, 7.988, 19.107], [8.498, 2.836, 13.063], [6.549, 3.159, 22.521], [3.826, 6.674, 20.273], [5.077, 6.659, 23.906], [8.888, 6.207, 14.807], [5.078, 3.16, 23.914], [7.666, 1.411, 22.805], [5.064, 5.125, 20.315], [2.519, 4.789, 20.662], [1.3, 3.162, 22.522], [5.184, 5.003, 17.531], [4.237, 7.706, 16.6], [9.078, 6.66, 22.316], [6.55, -0.34, 22.518], [3.086, 3.416, 18.358], [7.51, 6.487, 18.552], [6.858, 1.45, 18.48], [-0.175, 3.162, 23.911], [1.354, 4.588, 18.89], [2.414, 4.913, 22.806], [0.97, 4.914, 24.33], [9.082, -0.335, 22.321], [4.949, 8.169, 19.887], [3.828, 6.659, 22.322], [6.223, 1.408, 24.332], [4.007, -0.465, 20.094], [8.013, 3.3, 18.511], [1.15, 5.182, 17.032], [9.006, -0.448, 19.973], [5.628, 0.226, 19.338], [5.881, 1.918, 16.784], [2.503, 6.61, 18.712], [8.306, 0.078, 18.172], [-0.175, 6.661, 23.903], [7.928, 8.465, 20.719], [1.297, 6.662, 22.511], [3.78, 8.409, 24.278], [7.664, 8.41, 22.798], [6.485, 4.679, 18.966], [7.808, 4.88, 20.676], [6.548, 6.661, 22.511], [0.972, 8.408, 24.328], [8.802, 6.732, 20.11], [9.029, 8.412, 24.273], [3.778, 4.914, 24.283], [1.269, 8.144, 16.837], [0.688, 1.42, 16.95], [10.383, 5.961, 13.474], [3.103, 2.494, 15.56], [5.96, 7.446, 17.565], [10.085, 7.214, 16.08], [8.102, 0.166, 14.852], [5.354, 4.482, 14.93], [3.429, -0.309, 15.48], [8.186, 1.436, 20.513], [1.426, 2.626, 13.13], [7.078, 3.802, 14.104], [0.394, -0.198, 19.633], [3.023, 5.475, 14.982], [10.204, 5.249, 19.884]]}, "run_times": ["melt and quench of 2 cells with the learned potential PET-MAD, 64 runs (158 atoms): 2,548 to 8,130 s each on 4 vCPUs (AMD EPYC, Intel Xeon).", "r²SCAN relaxation, 119 runs (158 atoms): 164 to 1,508 s each on 16 vCPUs (AMD EPYC, Intel Xeon).", "HSE06 single point, 3 runs (158 atoms): 474 to 675 s each on 16 vCPUs (AMD EPYC)."]}